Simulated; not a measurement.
{"material": "amorphous SiO₂/largely crystalline HfO₂ with an oxide layer of 75% Y and 25% B", "family": "dipole layers between amorphous silica and largely crystalline hafnia", "design": {"dopant": "Y", "codopant": "B", "share": 25}, "added_cations_1e14_per_cm2": {"B": 1.81, "Y": 5.44}, "method": "Learned potentials made this structure. NEP89 quenched the two films, and PET-MAD relaxed them, and then, with every mass set to 25 u, melted the middle of the stack at 5000 K, held it at 3200 K for 4.5 ps, cooled it to 1400 K in 9 ps and then to 100 K, and relaxed it. r²SCAN at 500 eV (PAW, Γ point, dipole correction) then relaxed it for up to 12 steps, towards 0.12 eV/Å. Atoms tagged 0 stayed where the potentials put them, and those tagged 2 moved as one body. The undoped stacks' and crystalline oxides' values were calculated beforehand in the DFT code, with the same PAW files. A threshold shift is the vacuum step of a blank, which is the same stack with a layer of HfO₂, less this stack's.", "check_against_measurements": "This method missed its check: for six elements, differences between mean shifts were 0.32 V off, where 0.25 was allowed and predicting no change gives 0.44. That supports a large change's direction, and not its size. The other quantities are unchecked. No measured shift was compared for B. Measured with Y alone, in other stacks: −0.14 V for 0.1 nm of its oxide, and −0.22 V for 0.7 nm (Zheng et al., IEEE Transactions on Electron Devices, 2022).", "limits": "There is no silicon channel, gate metal or fixed charge, and the layer was put at the interface by hand. The potentials have no explicit long-range electrostatics. PET-MAD's energies favour large dipoles more than r²SCAN's do, so it probably exaggerates differences between layers. The slab's free faces can set its gap. The melt's height is fixed by an assumed volume for each oxide, which the added thickness mostly repeats.", "note": "This is one small glass. Its step scatters from glass to glass by 0.6 to 1.2 V, depending on the layer, so only the mean of many is a prediction. A state's shares are as the DFT code divides it among the atoms, and another division would give other shares.", "zero_of_the_shifts": "The blank only adds HfO₂ to HfO₂, which should shift nothing, yet its vacuum step lies 0.26 ± 0.05 V from that of the stack with no layer, for an unknown cause. So the zero of these shifts is unsure by about that much, and those from the blank were mostly more negative than the measured ones.", "threshold_shift_of_all_cells_V": {"mean": -0.289, "standard_error": 0.069, "cells": 127, "mean_from_the_stack_with_no_layer": -0.021}, "r2SCAN": {"vacuum_step_hafnia_less_silica_eV": -0.958, "slab_gap_eV": 4.402, "highest_filled_state_shares": {"O": 0.95, "Si": 0.0, "Hf": 0.05, "Y": 0.0, "B": 0.0}, "lowest_empty_state_shares": {"O": 0.62, "Si": 0.34, "Hf": 0.01, "Y": 0.03, "B": 0.0}, "threshold_shift_V": -0.833, "largest_force_left_eV_per_angstrom": 0.089, "dopants": {"B": {"effective_coordination_number": 2.98, "oxygen_bond_angstrom": 1.373, "share_of_its_oxygens_on_Si": 0.5, "share_of_its_oxygens_on_Hf": 0.33}, "Y": {"effective_coordination_number": 5.33, "oxygen_bond_angstrom": 2.248, "share_of_its_oxygens_on_Si": 0.52, "share_of_its_oxygens_on_Hf": 0.59}}, "Si_O_Si_bridges": 40, "oxygens_on_one_Si": 16, "O_O_bonds": 0}, "structure_from_the_learned_potentials": {"cell_angstrom": [10.5, 10.5, 29.0], "elements": "O O Si O Si O Si O O O O Si O Si O O Si O O O O O O Si O O O O Si O O O Si Si Si O O Si O O Si O Si O O Si Si O O Si O Si Si O Si Si O O O O O O O O O O O Si O O Si Si Hf O O Hf O Hf Hf O O O O O O Hf O Hf O O O O O Hf Hf O Hf Hf O O Hf Hf O O Hf Hf Hf O O Hf O Hf O O O O O O Hf Hf O O O Hf O Hf O O O O O O O O O O O O Hf O O O Hf Hf Y B Y O O O O O O O Y Y O O O Y B O O Y", "tags": "11100011000100101010111111001111011110100100110001010000101110011011010122222211221222221121222212211121121121211122221212121121112111112112112111111111111111111111", "positions_angstrom": [[4.943, 5.054, 9.685], [2.964, 6.051, 11.229], [0.518, 9.085, 12.882], [10.055, 2.446, 9.132], [4.059, 4.326, 6.182], [10.076, 6.903, 7.973], [2.162, 7.429, 11.123], [1.459, 10.312, 13.232], [9.13, 8.247, 6.095], [6.52, 6.773, 7.936], [8.006, 0.011, 6.027], [4.538, 9.223, 10.841], [5.602, 4.932, 6.116], [1.937, 6.441, 5.874], [1.093, 7.295, 9.913], [5.473, 0.71, 6.764], [9.94, 8.165, 15.61], [7.048, 4.171, 8.168], [7.626, 9.544, 12.231], [9.766, 10.467, 7.88], [8.83, 0.33, 10.273], [5.515, 8.213, 10.002], [4.488, 0.247, 10.153], [3.501, 1.358, 9.605], [6.774, 3.248, 10.794], [10.125, 9.081, 11.536], [3.003, 5.303, 5.336], [2.064, 6.485, 7.499], [6.204, 3.228, 12.41], [8.996, 5.851, 13.867], [1.977, 3.972, 9.688], [7.611, 4.473, 15.666], [3.913, 1.186, 6.608], [8.616, 9.366, 11.007], [6.057, 3.851, 9.505], [4.784, 9.447, 12.393], [1.479, 7.738, 12.595], [9.46, 9.825, 6.39], [6.582, 6.649, 14.57], [7.665, 1.368, 8.221], [1.809, 9.397, 6.131], [8.121, 8.141, 9.955], [6.841, 5.403, 7.113], [6.835, 9.361, 8.14], [6.532, 1.969, 13.367], [0.889, 2.754, 10.151], [6.793, 7.977, 8.995], [0.389, 10.054, 5.606], [3.007, 0.001, 5.898], [7.507, 5.371, 14.302], [3.948, 2.685, 5.889], [3.522, 4.289, 9.239], [1.074, 7.456, 8.334], [0.328, 6.162, 5.569], [9.141, 1.09, 8.896], [9.542, 6.713, 6.447], [0.639, 4.956, 13.521], [3.537, 4.511, 7.662], [4.43, 2.816, 9.502], [4.636, 3.485, 12.312], [9.99, 8.833, 14.141], [3.166, 1.264, 8.054], [1.465, 8.93, 7.694], [0.229, 3.143, 11.589], [3.037, 8.683, 10.621], [2.218, 7.992, 5.369], [2.003, 2.838, 13.464], [9.848, 2.171, 15.828], [8.254, 5.712, 6.333], [2.039, 1.57, 10.308], [6.946, 0.243, 7.27], [0.485, 3.309, 13.215], [9.924, 8.63, 23.227], [2.921, 2.133, 21.658], [8.17, 4.537, 23.654], [8.173, 0.723, 22.139], [9.919, 2.135, 21.655], [4.672, 0.723, 22.142], [6.302, 7.565, 16.302], [8.029, 0.912, 19.97], [2.921, 7.381, 21.642], [1.173, 9.775, 23.659], [8.412, 8.587, 19.275], [8.176, 9.779, 23.66], [9.923, 4.853, 21.839], [6.423, 8.632, 23.231], [6.421, 10.108, 21.85], [1.174, 5.968, 22.122], [2.096, 6.563, 17.764], [8.438, 3.312, 19.205], [4.669, 9.778, 23.664], [9.923, 3.518, 16.834], [9.928, 7.381, 21.639], [2.923, 3.386, 23.24], [6.422, 3.389, 23.235], [8.17, 2.093, 23.611], [3.013, 2.392, 19.535], [9.921, 3.387, 23.237], [9.924, 10.107, 21.843], [6.398, 3.656, 17.83], [1.431, 10.23, 17.948], [8.284, 4.611, 17.706], [4.674, 2.091, 23.615], [10.025, 0.481, 18.215], [6.689, 7.496, 19.527], [1.173, 0.722, 22.137], [9.936, 1.934, 19.581], [2.988, 1.199, 17.881], [1.172, 7.332, 23.598], [9.945, 7.282, 19.532], [1.173, 4.531, 23.655], [4.83, 4.976, 18.147], [0.24, 6.668, 15.214], [6.092, 8.876, 18.121], [6.423, 4.854, 21.834], [8.175, 7.339, 23.593], [6.418, 2.134, 21.655], [2.924, 4.851, 21.841], [2.691, 7.5, 19.46], [8.173, 5.972, 22.12], [1.153, 6.137, 20.053], [4.674, 4.535, 23.656], [8.175, 6.157, 20.064], [2.922, 8.63, 23.23], [1.339, 0.91, 19.989], [4.56, 10.32, 17.182], [1.168, 2.088, 23.612], [4.681, 6.514, 19.733], [5.741, 9.343, 15.639], [8.451, 8.266, 16.256], [6.424, 7.384, 21.641], [0.941, 8.673, 19.337], [2.998, 4.246, 18.53], [0.535, 8.734, 16.65], [9.856, 5.897, 18.003], [6.842, 6.215, 17.892], [4.676, 7.338, 23.593], [4.44, 4.117, 16.21], [6.36, 2.226, 19.491], [2.922, 10.106, 21.846], [2.846, 9.722, 16.106], [4.682, 1.072, 20.021], [4.673, 5.97, 22.12], [1.126, 4.704, 17.831], [3.074, 4.75, 12.88], [10.298, 5.825, 14.201], [2.574, 7.526, 15.935], [4.876, 3.589, 19.768], [4.542, 6.824, 16.847], [0.68, 1.254, 16.036], [6.172, 1.084, 17.718], [4.596, 1.141, 15.448], [6.938, 4.515, 13.071], [3.29, 5.667, 14.788], [2.429, 0.978, 14.738], [6.204, 2.539, 15.849], [8.379, 1.48, 16.073], [2.021, 4.2, 16.108], [3.295, 9.143, 18.502], [8.022, 10.22, 17.777], [3.256, 4.632, 15.722], [0.9, 3.269, 19.224], [9.9, 2.697, 14.228], [6.24, 10.265, 13.615]]}, "structure_after_r2SCAN": {"cell_angstrom": [10.5, 10.5, 29.0], "elements": "O O Si O Si O Si O O O O Si O Si O O Si O O O O O O Si O O O O Si O O O Si Si Si O O Si O O Si O Si O O Si Si O O Si O Si Si O Si Si O O O O O O O O O O O Si O O Si Si Hf O O Hf O Hf Hf O O O O O O Hf O Hf O O O O O Hf Hf O Hf Hf O O Hf Hf O O Hf Hf Hf O O Hf O Hf O O O O O O Hf Hf O O O Hf O Hf O O O O O O O O O O O O Hf O O O Hf Hf Y B Y O O O O O O O Y Y O O O Y B O O Y", "tags": "11100011000100101010111111001111011110100100110001010000101110011011010122222211221222221121222212211121121121211122221212121121112111112112112111111111111111111111", "positions_angstrom": [[5.081, 5.026, 9.654], [3.06, 5.713, 10.684], [0.817, 8.854, 12.648], [10.055, 2.446, 9.132], [4.059, 4.326, 6.182], [10.076, 6.903, 7.973], [2.316, 7.176, 10.895], [1.83, 10.033, 12.915], [9.13, 8.247, 6.095], [6.52, 6.773, 7.936], [8.006, 0.011, 6.027], [4.557, 9.216, 10.805], [5.602, 4.932, 6.116], [1.937, 6.441, 5.874], [1.094, 7.172, 9.879], [5.473, 0.71, 6.764], [10.447, 7.856, 15.379], [7.048, 4.171, 8.168], [7.834, 9.251, 12.152], [9.766, 10.467, 7.88], [8.899, 0.254, 10.256], [5.618, 8.218, 10.08], [4.469, 0.207, 10.099], [3.52, 1.386, 9.593], [6.922, 3.038, 10.598], [10.331, 8.938, 11.37], [3.003, 5.303, 5.336], [2.064, 6.485, 7.499], [6.676, 2.986, 12.259], [9.545, 5.671, 13.586], [1.934, 3.878, 9.532], [8.29, 4.194, 15.434], [3.913, 1.186, 6.608], [8.793, 9.229, 10.898], [6.069, 3.758, 9.455], [4.755, 9.475, 12.364], [1.738, 7.418, 12.397], [9.46, 9.825, 6.39], [7.103, 6.278, 14.277], [7.665, 1.368, 8.221], [1.809, 9.397, 6.131], [8.217, 8.084, 9.82], [6.841, 5.403, 7.113], [6.835, 9.361, 8.14], [7.033, 1.684, 13.131], [0.925, 2.694, 10.065], [6.793, 7.977, 8.995], [0.389, 10.054, 5.606], [3.007, 0.001, 5.898], [8.119, 5.059, 14.059], [3.948, 2.685, 5.889], [3.483, 4.496, 9.3], [1.074, 7.456, 8.334], [0.328, 6.162, 5.569], [9.141, 1.09, 8.896], [9.542, 6.713, 6.447], [1.162, 4.7, 13.321], [3.537, 4.511, 7.662], [4.403, 2.85, 9.58], [5.127, 3.34, 12.436], [10.386, 8.611, 13.958], [3.166, 1.264, 8.054], [1.465, 8.93, 7.694], [0.311, 2.993, 11.535], [3.174, 8.451, 10.469], [2.218, 7.992, 5.369], [2.409, 2.556, 13.1], [10.408, 1.781, 15.662], [8.254, 5.712, 6.333], [2.052, 1.5, 10.278], [6.946, 0.243, 7.27], [0.88, 3.068, 13.054], [10.529, 8.153, 22.794], [3.525, 1.656, 21.225], [8.774, 4.06, 23.22], [8.778, 0.246, 21.705], [10.523, 1.658, 21.222], [5.276, 0.246, 21.708], [6.823, 7.205, 15.981], [8.621, 0.488, 19.537], [3.525, 6.903, 21.209], [1.777, 9.298, 23.226], [9.004, 8.186, 18.966], [8.78, 9.302, 23.226], [10.527, 4.376, 21.406], [7.028, 8.154, 22.798], [7.026, 9.63, 21.416], [1.778, 5.491, 21.688], [2.65, 6.218, 17.383], [8.939, 2.957, 19.032], [5.274, 9.301, 23.231], [10.482, 2.984, 16.84], [10.532, 6.904, 21.206], [3.527, 2.909, 22.807], [7.026, 2.912, 22.802], [8.775, 1.616, 23.178], [3.607, 2.032, 19.165], [10.525, 2.91, 22.804], [10.528, 9.63, 21.41], [6.996, 3.296, 17.502], [1.999, 9.904, 17.611], [8.843, 4.324, 17.58], [5.278, 1.614, 23.182], [10.595, 0.132, 17.843], [7.282, 7.122, 19.149], [1.777, 0.245, 21.704], [10.52, 1.631, 19.141], [3.573, 0.874, 17.504], [1.777, 6.855, 23.164], [10.574, 6.936, 19.116], [1.777, 4.054, 23.222], [5.418, 4.606, 17.779], [0.797, 6.435, 14.939], [6.666, 8.52, 17.803], [7.027, 4.377, 21.4], [8.78, 6.861, 23.16], [7.022, 1.656, 21.222], [3.529, 4.374, 21.408], [3.3, 7.107, 19.06], [8.778, 5.494, 21.686], [1.746, 5.697, 19.611], [5.278, 4.058, 23.222], [8.78, 5.677, 19.574], [3.526, 8.152, 22.796], [1.928, 0.495, 19.554], [5.103, 10.005, 16.883], [1.772, 1.611, 23.179], [5.277, 6.107, 19.365], [6.083, 8.906, 15.33], [8.959, 7.885, 16.025], [7.029, 6.907, 21.208], [1.571, 8.289, 19.026], [3.602, 3.912, 18.192], [1.044, 8.413, 16.41], [10.472, 5.564, 17.58], [7.37, 5.859, 17.535], [5.28, 6.86, 23.16], [4.998, 3.783, 15.852], [6.944, 1.824, 19.111], [3.527, 9.628, 21.413], [3.348, 9.445, 15.745], [5.284, 0.602, 19.585], [5.277, 5.493, 21.687], [1.722, 4.35, 17.572], [3.439, 4.482, 12.594], [10.834, 5.609, 13.941], [3.155, 7.246, 15.625], [5.446, 3.158, 19.413], [5.081, 6.427, 16.543], [1.274, 0.898, 15.718], [6.75, 0.723, 17.322], [5.184, 0.814, 15.097], [7.625, 4.165, 12.822], [3.802, 5.353, 14.465], [2.979, 0.643, 14.343], [6.824, 2.233, 15.525], [8.939, 1.081, 15.811], [2.574, 3.86, 15.805], [3.871, 8.737, 18.068], [8.592, 9.852, 17.484], [3.801, 4.3, 15.401], [1.565, 2.919, 19.007], [10.391, 2.5, 14.162], [6.46, 10.055, 13.472]]}, "run_times": ["melt and quench of 2 cells with the learned potential PET-MAD, 64 runs (164 atoms): 1,966 to 5,581 s each on 4 vCPUs (AMD EPYC, Intel Xeon).", "r²SCAN relaxation, 127 runs (164 atoms): 121 to 955 s each on 16 vCPUs (AMD EPYC, Intel Xeon).", "HSE06 single point, 4 runs (164 atoms): 541 to 671 s each on 16 vCPUs (AMD EPYC)."]}